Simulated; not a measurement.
{"formula": "CeMgCl6", "space_group": "C2/m", "property": "orbital make-up of the electronic states", "method": {"name": "r²SCAN+rVV10, with Löwdin's projections of the states", "program": "our DFT code", "known_error": "In our tests on 61 crystals, our DFT code and VASP agreed within 0.05 eV on a centre and 1 point on a share nine times in ten, but another choice of orbitals often changes a share by 10 to 60% of itself, and typically moves a centre by 0.1 eV, or by 0.3 for an early metal's d and 0.7 for a metal's p."}, "notes": ["Our DFT code projects the states on free atoms' orbitals, made orthogonal by Löwdin's method, and our own script averages over energy, so counts and shares are approximate.", "A shell's centre is the mean energy of the middle 80% of its filled states, over all its element's atoms, and its marks are the means around their 10% and 90% points. Its count includes its share of the bonds, so a formally empty shell has one too.", "Energies are from the valence-band top, and states are counted down to −12 eV, or −17 for Ce 5d and Cl 3p. A shell may have gaps between its marks, so its centre is a mean and needn't be a level. Weight in a distant band can pull a mark far out, and the centre too.", "The shares of the highest filled and the lowest empty state are means over any states that are degenerate with them. Those within 0.3 eV can differ, since a flatter band nearby can outweigh that state.", "Most metals' empty p shells aren't projected on, so their neighbours' counts and shares take in part of that weight.", "The d shell of Ce is wide enough to take in part of the neighbours' states, so its weight in the filled states can be too high.", "These states are calculated without spin–orbit coupling, which would split Ce 4f.", "The remaining notes are on the crystal's structure and ground state.", "The gap of a halide in r²SCAN+rVV10 is typically 25 to 35% too narrow, by our tests."], "structure": {"cell": {"a": 6.381, "b": 10.874, "c": 6.374, "beta": 107.08}, "sites": [["Ce", "2a", 0, 0, 0], ["Mg", "2d", 0, 0.5, 0.5], ["Cl", "4i", 0.2516, 0, 0.7431], ["Cl", "8j", 0.2346, 0.3408, 0.7388]], "relaxed_in": "r²SCAN+rVV10", "starting_structure": "a calculated one from the Alexandria database"}, "values": {"filled_shells": {"Ce 5d": {"electrons_per_atom": 1.9, "centre_eV": null, "lower_mark_eV": null, "upper_mark_eV": -1.1}, "Ce 4f": {"electrons_per_atom": 1.0, "centre_eV": -0.89, "lower_mark_eV": -1.8, "upper_mark_eV": -0.4}, "Cl 3p": {"electrons_per_atom": 5.4, "centre_eV": -1.35, "lower_mark_eV": -2.7, "upper_mark_eV": -0.4}}, "shares_within_0.3_eV_of_the_valence_band_top_percent": {"Cl 3p": 98, "Ce 4f": 1}, "shares_within_0.3_eV_of_the_conduction_band_bottom_percent": {"Ce 4f": 96, "Cl 3p": 3}, "shares_of_the_highest_filled_state_percent": {"Cl 3p": 100}, "shares_of_the_lowest_empty_state_percent": {"Ce 4f": 100}}, "ground_state": {"method": "r²SCAN+rVV10", "program": "our DFT code", "energy_above_hull_meV_per_atom": 53, "magnetic_order": "none"}, "notes_on_the_results": {"notes": ["Part of Ce 5d lies far down, among the s bands, which pull its lower mark down to −13.7 eV, and can pull its centre too, which comes out at −3.91 eV, so neither is given as a value."]}, "run_times": {"this_property": ["Our DFT code, r²SCAN+rVV10 single point with density of states (8 atoms, 100 k-points, 1,089-point k-mesh for the density of states): 32 s on 16 vCPUs (Intel Xeon)."]}}